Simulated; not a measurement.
{"material": "amorphous Zn₀.₉Sr₀.₁O₁ on GaN", "family": "amorphous insulators on GaN and silicon carbide", "design": {"channel": "GaN", "host": "Zn", "guest": "Sr", "share": 0.1, "nitrogen": 0}, "what": "one periodic stack of amorphous Zn₀.₉Sr₀.₁O₁ and GaN(0001), with two interfaces", "formula": "Ga120Sr7Zn64H18N120O80", "method": "Quenched from the melt with the learned potential PET-MAD, and partly relaxed in r²SCAN with the channel's inner planes held. The barriers use this stack's line-up, HSE06 edges for the channel, and dielectric-dependent PBE0 edges for the vibrating glass. The channel is two mirrored halves, whose backs are capped with hydrogen and face each other across a gap.", "check_against_measurements": {"summary": "Barriers for holes were compared with 18 photoemission values from three groups, mostly of simple oxides on GaN. A change of insulator within one group's values was 0.63 eV off, against 1.03 eV for predicting no change, but among the metal oxides alone it was hardly better than predicting no change. Barriers for electrons failed the same check (1.6 eV off, no better than no change), and oxynitrides, the interface's own dipole and the other properties are unchecked.", "properties": {"barrier for holes": {"bar": "missed, with an error in a change of 0.63 eV, where 0.5 was allowed and predicting no change gives 1.03", "least_change_taken_as_resolved": "0.65 eV"}}, "failed": {"barrier for electrons": "an error in a change of 1.63 eV, against a bar of 0.50 and 1.60 for predicting no change"}}, "known_limit": "Against 12 measured cases on GaN and SiC, ten of this method's conduction edges were within about 0.8 eV, as often high as low. MgO's was about 3 eV too low, and that of an oxide of Al and Ti 1.5 eV too high. So a change in the barrier for electrons between insulators was no better than predicting none.", "caveats": ["By our own rule, a cell is partly crystallised if its cations' strongest Bragg peak is over half a perfect crystal's. Glassy ones have 0.15 to 0.4 of it, and some lie between.", "The hybrid's gaps of these glasses can miss those of real films by about 2 eV either way. Silica's is 9.9 eV against a measured 8.9 (Afanas'ev and Stesmans, 2000), and MgO's barriers on GaN are 2.3 eV for holes and 0.1 for electrons, against a measured 1.2 and 2.8 (Supardan and colleagues, 2019)."], "against_photoemission": "This very pair wasn't compared. In the check's ZnO on GaN, the barrier for holes is 0.71 eV below one group's measured value. This design may miss by another amount.", "quench_ps": 14.1, "partly_crystallised": false, "strongest_bragg_peak_of_the_cations": 0.237, "barriers_ev": {"electrons": -0.703, "holes": 0.767}, "r2scan_gap_at_one_k_point_ev": 1.686, "largest_force_left_ev_angstrom": 0.07, "structure_from_learned_potential": {"lattice_angstrom": [[9.567, 5.524, 0.0], [-9.567, 5.524, 0.0], [0.0, 0.0, 49.459]], "sites_fractional": [["Ga", 0.0011, 0.5027, 0.5665], ["Ga", 0.17, 0.8339, 0.5681], ["Ga", 0.9978, 0.9975, 0.5674], ["Ga", 0.1702, 0.3378, 0.5687], ["Ga", 0.3346, 0.6671, 0.5687], ["Ga", 0.3344, 0.1685, 0.5604], ["Ga", 0.5038, 0.5021, 0.568], ["Ga", 0.6613, 0.8347, 0.5662], ["Ga", 0.5005, 0.0052, 0.566], ["Ga", 0.6713, 0.3339, 0.5687], ["Ga", 0.8348, 0.6694, 0.5682], ["Ga", 0.8354, 0.1678, 0.5671], ["N", 0.1707, 0.6696, 0.5545], ["N", 0.3309, 0.0002, 0.5534], ["N", 0.1653, 0.167, 0.5547], ["N", 0.3363, 0.5015, 0.5549], ["N", 0.4952, 0.8347, 0.5539], ["N", 0.5036, 0.3341, 0.5544], ["N", 0.6681, 0.6695, 0.5545], ["N", 0.8333, 0.0002, 0.5542], ["N", 0.6714, 0.1701, 0.5538], ["N", 0.8336, 0.5037, 0.5541], ["N", 0.0033, 0.8341, 0.5549], ["N", 0.0029, 0.3337, 0.5545], ["Ga", 0.1676, 0.667, 0.5151], ["Ga", 0.3326, 0.9981, 0.5138], ["Ga", 0.1646, 0.1668, 0.5144], ["Ga", 0.3337, 0.5005, 0.5154], ["Ga", 0.4988, 0.8327, 0.5147], ["Ga", 0.5029, 0.3355, 0.5144], ["Ga", 0.6674, 0.6672, 0.5151], ["Ga", 0.8331, 0.0001, 0.5148], ["Ga", 0.6679, 0.1678, 0.5148], ["Ga", 0.8335, 0.5008, 0.5151], ["Ga", 0.0003, 0.8329, 0.5152], ["Ga", 0.0003, 0.3333, 0.5151], ["N", 0.0, 0.5, 0.5018], ["N", 0.1667, 0.8333, 0.5018], ["N", 0.0, 0.0, 0.5018], ["N", 0.1667, 0.3333, 0.5018], ["N", 0.3333, 0.6667, 0.5018], ["N", 0.3333, 0.1667, 0.5018], ["N", 0.5, 0.5, 0.5018], ["N", 0.6667, 0.8333, 0.5018], ["N", 0.5, 0.0, 0.5018], ["N", 0.6667, 0.3333, 0.5018], ["N", 0.8333, 0.6667, 0.5018], ["N", 0.8333, 0.1667, 0.5018], ["Ga", 0.0, 0.5, 0.4623], ["Ga", 0.1667, 0.8333, 0.4623], ["Ga", 0.0, 0.0, 0.4623], ["Ga", 0.1667, 0.3333, 0.4623], ["Ga", 0.3333, 0.6667, 0.4623], ["Ga", 0.3333, 0.1667, 0.4623], ["Ga", 0.5, 0.5, 0.4623], ["Ga", 0.6667, 0.8333, 0.4623], ["Ga", 0.5, 0.0, 0.4623], ["Ga", 0.6667, 0.3333, 0.4623], ["Ga", 0.8333, 0.6667, 0.4623], ["Ga", 0.8333, 0.1667, 0.4623], ["N", 0.1667, 0.6667, 0.4493], ["N", 0.3333, 1.0, 0.4493], ["N", 0.1667, 0.1667, 0.4493], ["N", 0.3333, 0.5, 0.4493], ["N", 0.5, 0.8333, 0.4493], ["N", 0.5, 0.3333, 0.4493], ["N", 0.6667, 0.6667, 0.4493], ["N", 0.8333, 1.0, 0.4493], ["N", 0.6667, 0.1667, 0.4493], ["N", 0.8333, 0.5, 0.4493], ["N", 0.0, 0.8333, 0.4493], ["N", 1.0, 0.3333, 0.4493], ["Ga", 0.1667, 0.6667, 0.4098], ["Ga", 0.3333, 1.0, 0.4098], ["Ga", 0.1667, 0.1667, 0.4098], ["Ga", 0.3333, 0.5, 0.4098], ["Ga", 0.5, 0.8333, 0.4098], ["Ga", 0.5, 0.3333, 0.4098], ["Ga", 0.6667, 0.6667, 0.4098], ["Ga", 0.8333, 1.0, 0.4098], ["Ga", 0.6667, 0.1667, 0.4098], ["Ga", 0.8333, 0.5, 0.4098], ["Ga", 0.0, 0.8333, 0.4098], ["Ga", 1.0, 0.3333, 0.4098], ["N", 0.0, 0.5, 0.3968], ["N", 0.1667, 0.8333, 0.3968], ["N", 0.0, 0.0, 0.3968], ["N", 0.1667, 0.3333, 0.3968], ["N", 0.3333, 0.6667, 0.3968], ["N", 0.3333, 0.1667, 0.3968], ["N", 0.5, 0.5, 0.3968], ["N", 0.6667, 0.8333, 0.3968], ["N", 0.5, 0.0, 0.3968], ["N", 0.6667, 0.3333, 0.3968], ["N", 0.8333, 0.6667, 0.3968], ["N", 0.8333, 0.1667, 0.3968], ["Ga", 0.0, 0.5, 0.3572], ["Ga", 0.1667, 0.8333, 0.3572], ["Ga", 0.0, 0.0, 0.3572], ["Ga", 0.1667, 0.3333, 0.3572], ["Ga", 0.3333, 0.6667, 0.3572], ["Ga", 0.3333, 0.1667, 0.3572], ["Ga", 0.5, 0.5, 0.3572], ["Ga", 0.6667, 0.8333, 0.3572], ["Ga", 0.5, 0.0, 0.3572], ["Ga", 0.6667, 0.3333, 0.3572], ["Ga", 0.8333, 0.6667, 0.3572], ["Ga", 0.8333, 0.1667, 0.3572], ["N", 0.1667, 0.6667, 0.3443], ["N", 0.3333, 1.0, 0.3443], ["N", 0.1667, 0.1667, 0.3443], ["N", 0.3333, 0.5, 0.3443], ["N", 0.5, 0.8333, 0.3443], ["N", 0.5, 0.3333, 0.3443], ["N", 0.6667, 0.6667, 0.3443], ["N", 0.8333, 1.0, 0.3443], ["N", 0.6667, 0.1667, 0.3443], ["N", 0.8333, 0.5, 0.3443], ["N", 0.0, 0.8333, 0.3443], ["N", 1.0, 0.3333, 0.3443], ["H", 0.3333, 1.0, 0.3237], ["H", 0.1667, 0.1667, 0.3237], ["H", 0.3333, 0.5, 0.3237], ["H", 0.5, 0.8333, 0.3237], ["H", 0.6667, 0.6667, 0.3237], ["H", 0.6667, 0.1667, 0.3237], ["H", 0.8333, 0.5, 0.3237], ["H", 0.0, 0.8333, 0.3237], ["H", 1.0, 0.3333, 0.3237], ["Ga", 0.0034, 0.4996, 0.9983], ["Ga", 0.1717, 0.8378, 0.9984], ["Ga", 0.0037, 0.9982, 0.0], ["Ga", 0.167, 0.3356, 0.0016], ["Ga", 0.3352, 0.6711, 0.0003], ["Ga", 0.3362, 0.1692, 0.0031], ["Ga", 0.5024, 0.5019, 0.9985], ["Ga", 0.667, 0.8322, 0.0004], ["Ga", 0.5024, 0.0012, 0.9995], ["Ga", 0.6714, 0.3351, 0.9997], ["Ga", 0.8356, 0.6674, 0.9984], ["Ga", 0.8389, 0.1681, 0.9997], ["N", 0.1671, 0.6683, 0.0124], ["N", 0.3382, 0.0021, 0.0135], ["N", 0.1672, 0.1675, 0.0138], ["N", 0.3373, 0.5033, 0.0127], ["N", 0.5025, 0.8366, 0.0131], ["N", 0.5061, 0.3382, 0.0128], ["N", 0.6676, 0.666, 0.0125], ["N", 0.8358, 0.9995, 0.0127], ["N", 0.6697, 0.1674, 0.0122], ["N", 0.8365, 0.5006, 0.0123], ["N", 0.0026, 0.8323, 0.0125], ["N", 0.0003, 0.3344, 0.0135], ["Ga", 0.1662, 0.6667, 0.0518], ["Ga", 0.3338, 0.9992, 0.0526], ["Ga", 0.166, 0.1664, 0.0529], ["Ga", 0.3346, 0.5008, 0.0522], ["Ga", 0.5004, 0.8339, 0.0525], ["Ga", 0.5018, 0.3351, 0.0524], ["Ga", 0.667, 0.6663, 0.052], ["Ga", 0.8339, 0.0001, 0.0522], ["Ga", 0.667, 0.1667, 0.052], ["Ga", 0.8343, 0.5005, 0.0518], ["Ga", 0.0004, 0.8328, 0.0519], ["Ga", 0.9997, 0.3339, 0.0525], ["N", 0.0, 0.5, 0.0655], ["N", 0.1667, 0.8333, 0.0655], ["N", 0.0, 0.0, 0.0655], ["N", 0.1667, 0.3333, 0.0655], ["N", 0.3333, 0.6667, 0.0655], ["N", 0.3333, 0.1667, 0.0655], ["N", 0.5, 0.5, 0.0655], ["N", 0.6667, 0.8333, 0.0655], ["N", 0.5, 0.0, 0.0655], ["N", 0.6667, 0.3333, 0.0655], ["N", 0.8333, 0.6667, 0.0655], ["N", 0.8333, 0.1667, 0.0655], ["Ga", 0.0, 0.5, 0.105], ["Ga", 0.1667, 0.8333, 0.105], ["Ga", 0.0, 0.0, 0.105], ["Ga", 0.1667, 0.3333, 0.105], ["Ga", 0.3333, 0.6667, 0.105], ["Ga", 0.3333, 0.1667, 0.105], ["Ga", 0.5, 0.5, 0.105], ["Ga", 0.6667, 0.8333, 0.105], ["Ga", 0.5, 0.0, 0.105], ["Ga", 0.6667, 0.3333, 0.105], ["Ga", 0.8333, 0.6667, 0.105], ["Ga", 0.8333, 0.1667, 0.105], ["N", 0.1667, 0.6667, 0.118], ["N", 0.3333, 1.0, 0.118], ["N", 0.1667, 0.1667, 0.118], ["N", 0.3333, 0.5, 0.118], ["N", 0.5, 0.8333, 0.118], ["N", 0.5, 0.3333, 0.118], ["N", 0.6667, 0.6667, 0.118], ["N", 0.8333, 1.0, 0.118], ["N", 0.6667, 0.1667, 0.118], ["N", 0.8333, 0.5, 0.118], ["N", 0.0, 0.8333, 0.118], ["N", 1.0, 0.3333, 0.118], ["Ga", 0.1667, 0.6667, 0.1575], ["Ga", 0.3333, 1.0, 0.1575], ["Ga", 0.1667, 0.1667, 0.1575], ["Ga", 0.3333, 0.5, 0.1575], ["Ga", 0.5, 0.8333, 0.1575], ["Ga", 0.5, 0.3333, 0.1575], ["Ga", 0.6667, 0.6667, 0.1575], ["Ga", 0.8333, 1.0, 0.1575], ["Ga", 0.6667, 0.1667, 0.1575], ["Ga", 0.8333, 0.5, 0.1575], ["Ga", 0.0, 0.8333, 0.1575], ["Ga", 1.0, 0.3333, 0.1575], ["N", 0.0, 0.5, 0.1705], ["N", 0.1667, 0.8333, 0.1705], ["N", 0.0, 0.0, 0.1705], ["N", 0.1667, 0.3333, 0.1705], ["N", 0.3333, 0.6667, 0.1705], ["N", 0.3333, 0.1667, 0.1705], ["N", 0.5, 0.5, 0.1705], ["N", 0.6667, 0.8333, 0.1705], ["N", 0.5, 0.0, 0.1705], ["N", 0.6667, 0.3333, 0.1705], ["N", 0.8333, 0.6667, 0.1705], ["N", 0.8333, 0.1667, 0.1705], ["Ga", 0.0, 0.5, 0.21], ["Ga", 0.1667, 0.8333, 0.21], ["Ga", 0.0, 0.0, 0.21], ["Ga", 0.1667, 0.3333, 0.21], ["Ga", 0.3333, 0.6667, 0.21], ["Ga", 0.3333, 0.1667, 0.21], ["Ga", 0.5, 0.5, 0.21], ["Ga", 0.6667, 0.8333, 0.21], ["Ga", 0.5, 0.0, 0.21], ["Ga", 0.6667, 0.3333, 0.21], ["Ga", 0.8333, 0.6667, 0.21], ["Ga", 0.8333, 0.1667, 0.21], ["N", 0.1667, 0.6667, 0.223], ["N", 0.3333, 1.0, 0.223], ["N", 0.1667, 0.1667, 0.223], ["N", 0.3333, 0.5, 0.223], ["N", 0.5, 0.8333, 0.223], ["N", 0.5, 0.3333, 0.223], ["N", 0.6667, 0.6667, 0.223], ["N", 0.8333, 1.0, 0.223], ["N", 0.6667, 0.1667, 0.223], ["N", 0.8333, 0.5, 0.223], ["N", 0.0, 0.8333, 0.223], ["N", 1.0, 0.3333, 0.223], ["H", 0.3333, 1.0, 0.2436], ["H", 0.1667, 0.1667, 0.2436], ["H", 0.3333, 0.5, 0.2436], ["H", 0.5, 0.8333, 0.2436], ["H", 0.6667, 0.6667, 0.2436], ["H", 0.6667, 0.1667, 0.2436], ["H", 0.8333, 0.5, 0.2436], ["H", 0.0, 0.8333, 0.2436], ["H", 1.0, 0.3333, 0.2436], ["O", 0.2776, 0.1409, 0.8645], ["O", 0.963, 0.9909, 0.8255], ["Zn", 0.8898, 0.5268, 0.6673], ["Zn", 0.0006, 0.3412, 0.8376], ["Zn", 0.3444, 0.6995, 0.8013], ["O", 0.9082, 0.3666, 0.6569], ["O", 0.0562, 0.9923, 0.7626], ["Sr", 0.4461, 0.2132, 0.6996], ["O", 0.2633, 0.0765, 0.8075], ["Zn", 0.7901, 0.3274, 0.7153], ["Zn", 0.5045, 0.8339, 0.9454], ["O", 0.7534, 0.7116, 0.8089], ["Zn", 0.2615, 0.1433, 0.7698], ["O", 0.8358, 0.6929, 0.6059], ["Zn", 0.323, 0.5047, 0.9491], ["O", 0.4906, 0.4905, 0.9598], ["O", 0.0556, 0.7632, 0.8045], ["O", 0.1504, 0.1868, 0.9129], ["O", 0.3598, 0.6382, 0.8574], ["Zn", 0.3371, 0.2629, 0.8979], ["O", 0.5114, 0.9238, 0.6475], ["Sr", 0.0031, 0.1746, 0.7875], ["Zn", 0.1101, 0.9895, 0.7242], ["Zn", 0.6515, 0.0279, 0.6194], ["O", 0.4499, 0.9906, 0.87], ["O", 0.6745, 0.9237, 0.8547], ["Zn", 0.4134, 0.5749, 0.6954], ["O", 0.0103, 0.4447, 0.868], ["Zn", 0.2083, 0.2962, 0.7202], ["O", 0.9051, 0.5505, 0.9097], ["O", 0.9864, 0.9896, 0.605], ["O", 0.1652, 0.339, 0.9645], ["O", 0.2384, 0.5176, 0.9155], ["Zn", 0.6063, 0.4621, 0.8648], ["O", 0.4612, 0.6474, 0.7806], ["Zn", 0.2424, 0.8866, 0.8216], ["O", 0.1268, 0.627, 0.7518], ["Zn", 0.8529, 0.3485, 0.6205], ["Zn", 0.6758, 0.5027, 0.6215], ["O", 0.8394, 0.1611, 0.962], ["O", 0.5115, 0.4945, 0.6046], ["Zn", 0.011, 0.1706, 0.6205], ["O", 0.1155, 0.8739, 0.904], ["Sr", 0.6827, 0.6763, 0.9289], ["Zn", 0.062, 0.6017, 0.789], ["O", 0.5727, 0.4746, 0.7706], ["O", 0.4468, 0.5842, 0.6548], ["Zn", 0.9471, 0.2466, 0.6785], ["O", 0.6229, 0.6944, 0.706], ["O", 0.1687, 0.5551, 0.8143], ["Zn", 0.8547, 0.8657, 0.7461], ["O", 0.7191, 0.5246, 0.6598], ["O", 0.5036, 0.0468, 0.6012], ["Zn", 0.1409, 0.5549, 0.6843], ["O", 0.6712, 0.3287, 0.9607], ["O", 0.8571, 0.2281, 0.8144], ["Zn", 0.309, 0.4647, 0.8404], ["Zn", 0.054, 0.4461, 0.7351], ["Zn", 0.5023, 0.3279, 0.9471], ["O", 0.1991, 0.8621, 0.9622], ["Zn", 0.1622, 0.0894, 0.6637], ["O", 0.6639, 0.8323, 0.9628], ["O", 0.3378, 0.1788, 0.9659], ["O", 0.7308, 0.8441, 0.6558], ["Zn", 0.5592, 0.5704, 0.8043], ["Zn", 0.8968, 0.9442, 0.677], ["Zn", 0.7777, 0.5936, 0.7764], ["O", 0.2252, 0.2981, 0.7613], ["Zn", 0.9799, 0.7151, 0.8837], ["O", 0.1051, 0.6649, 0.6581], ["O", 0.7248, 0.1453, 0.9077], ["Sr", 0.0097, 0.3202, 0.9246], ["O", 0.6543, 0.3763, 0.7251], ["Zn", 0.1676, 0.8469, 0.675], ["Zn", 0.835, 0.1002, 0.7326], ["Zn", 0.1607, 0.6519, 0.6214], ["O", 0.0072, 0.5064, 0.6028], ["Zn", 0.0379, 0.9835, 0.9156], ["Zn", 0.7196, 0.9738, 0.8946], ["Zn", 0.9946, 0.6738, 0.729], ["Zn", 0.1662, 0.6163, 0.8538], ["O", 0.0102, 0.0073, 0.9624], ["O", 0.6488, 0.3075, 0.8642], ["Sr", 0.6196, 0.1039, 0.8311], ["O", 0.0153, 0.1398, 0.6586], ["O", 0.7659, 0.9607, 0.7624], ["Zn", 0.6805, 0.1646, 0.9457], ["Zn", 0.3453, 0.026, 0.9466], ["Zn", 0.6557, 0.6512, 0.6685], ["Zn", 0.3692, 0.2338, 0.8298], ["Zn", 0.8363, 0.9916, 0.9504], ["Zn", 0.0376, 0.9207, 0.7986], ["O", 0.6046, 0.1916, 0.7854], ["Zn", 0.3994, 0.5821, 0.8946], ["O", 0.9194, 0.9914, 0.7145], ["O", 0.3107, 0.0393, 0.6602], ["O", 0.8372, 0.1661, 0.6055], ["Zn", 0.4595, 0.0148, 0.7693], ["O", 0.4706, 0.433, 0.8328], ["Zn", 0.286, 0.7739, 0.7298], ["O", 0.9003, 0.2846, 0.7521], ["O", 0.156, 0.784, 0.8561], ["Zn", 0.0248, 0.8366, 0.6225], ["O", 0.823, 0.6539, 0.9618], ["O", 0.3271, 0.6505, 0.6066], ["O", 0.3445, 0.6803, 0.9631], ["O", 0.4015, 0.8928, 0.8031], ["O", 0.4151, 0.4338, 0.7184], ["Zn", 0.8345, 0.4303, 0.878], ["Zn", 0.2668, 0.9618, 0.8779], ["O", 0.4876, 0.4647, 0.8939], ["O", 0.6945, 0.3545, 0.6051], ["Sr", 0.1565, 0.6822, 0.9322], ["O", 0.4403, 0.1776, 0.9177], ["Zn", 0.4786, 0.8328, 0.8699], ["Zn", 0.3457, 0.474, 0.6227], ["O", 0.5085, 0.0044, 0.9605], ["Zn", 0.5677, 0.1606, 0.8923], ["Zn", 0.4001, 0.4714, 0.7577], ["O", 0.1566, 0.8438, 0.7147], ["Zn", 0.1082, 0.1124, 0.8486], ["O", 0.3909, 0.1232, 0.7475], ["O", 0.8133, 0.6105, 0.8612], ["Zn", 0.5608, 0.2979, 0.7604], ["O", 0.9507, 0.5153, 0.7059], ["Zn", 0.8061, 0.3083, 0.7847], ["O", 0.844, 0.9273, 0.9129], ["Zn", 0.176, 0.181, 0.9522], ["Zn", 0.3762, 0.9778, 0.6306], ["O", 0.8574, 0.4996, 0.7952], ["Zn", 0.7961, 0.8423, 0.6198], ["O", 0.1808, 0.3251, 0.6057], ["O", 0.9994, 0.4906, 0.9612], ["O", 0.7686, 0.1545, 0.7013], ["O", 0.1495, 0.2918, 0.8336], ["Zn", 0.8438, 0.5058, 0.9475], ["Zn", 0.5751, 0.8245, 0.7622], ["Sr", 0.5835, 0.8965, 0.6921], ["O", 0.1852, 0.8397, 0.6062], ["O", 0.6424, 0.8492, 0.603], ["O", 0.1089, 0.3799, 0.7032], ["O", 0.8371, 0.6858, 0.7424], ["Zn", 0.4894, 0.7514, 0.6325], ["O", 0.476, 0.8951, 0.7418], ["O", 0.0186, 0.8797, 0.66], ["Zn", 0.6442, 0.549, 0.7234], ["Zn", 0.885, 0.6438, 0.8258], ["Zn", 0.7698, 0.8587, 0.8333], ["O", 0.2102, 0.1474, 0.7013], ["O", 0.5288, 0.7913, 0.9072], ["O", 0.3254, 0.688, 0.6989]]}, "structure_after_r2scan": {"lattice_angstrom": [[9.567, 5.524, 0.0], [-9.567, 5.524, 0.0], [0.0, 0.0, 49.459]], "sites_fractional": [["Ga", 0.9975, 0.4987, 0.5674], ["Ga", 0.1673, 0.8312, 0.5681], ["Ga", 0.9952, 0.9953, 0.5674], ["Ga", 0.1676, 0.3351, 0.5688], ["Ga", 0.3319, 0.6649, 0.569], ["Ga", 0.3325, 0.167, 0.5608], ["Ga", 0.5011, 0.5009, 0.568], ["Ga", 0.6585, 0.833, 0.5662], ["Ga", 0.4977, 0.0033, 0.5663], ["Ga", 0.6683, 0.332, 0.5684], ["Ga", 0.8323, 0.6675, 0.5679], ["Ga", 0.8324, 0.1651, 0.5675], ["N", 0.167, 0.6659, 0.5548], ["N", 0.3284, 0.9983, 0.5535], ["N", 0.1632, 0.1651, 0.5548], ["N", 0.3336, 0.4996, 0.555], ["N", 0.4923, 0.8328, 0.554], ["N", 0.5013, 0.3332, 0.5544], ["N", 0.6657, 0.6682, 0.5544], ["N", 0.8309, 0.9984, 0.5542], ["N", 0.6686, 0.1678, 0.554], ["N", 0.832, 0.5017, 0.5543], ["N", 0.0014, 0.8325, 0.5548], ["N", 0.0002, 0.3313, 0.5548], ["Ga", 0.1671, 0.6664, 0.5153], ["Ga", 0.3324, 0.9979, 0.5139], ["Ga", 0.1644, 0.1667, 0.5145], ["Ga", 0.3333, 0.5004, 0.5154], ["Ga", 0.4983, 0.8325, 0.5148], ["Ga", 0.5025, 0.3354, 0.5144], ["Ga", 0.6671, 0.667, 0.5151], ["Ga", 0.8328, 0.0001, 0.5149], ["Ga", 0.6677, 0.1675, 0.5149], ["Ga", 0.8335, 0.5007, 0.5152], ["Ga", 0.0001, 0.8327, 0.5152], ["Ga", 0.9999, 0.3331, 0.5153], ["N", 0.0, 0.5, 0.5018], ["N", 0.1667, 0.8333, 0.5018], ["N", 0.0, 0.0, 0.5018], ["N", 0.1667, 0.3333, 0.5018], ["N", 0.3333, 0.6667, 0.5018], ["N", 0.3333, 0.1667, 0.5018], ["N", 0.5, 0.5, 0.5018], ["N", 0.6667, 0.8333, 0.5018], ["N", 0.5, 0.0, 0.5018], ["N", 0.6667, 0.3333, 0.5018], ["N", 0.8333, 0.6667, 0.5018], ["N", 0.8333, 0.1667, 0.5018], ["Ga", 0.0, 0.5, 0.4623], ["Ga", 0.1667, 0.8333, 0.4623], ["Ga", 0.0, 0.0, 0.4623], ["Ga", 0.1667, 0.3333, 0.4623], ["Ga", 0.3333, 0.6667, 0.4623], ["Ga", 0.3333, 0.1667, 0.4623], ["Ga", 0.5, 0.5, 0.4623], ["Ga", 0.6667, 0.8333, 0.4623], ["Ga", 0.5, 0.0, 0.4623], ["Ga", 0.6667, 0.3333, 0.4623], ["Ga", 0.8333, 0.6667, 0.4623], ["Ga", 0.8333, 0.1667, 0.4623], ["N", 0.1667, 0.6667, 0.4493], ["N", 0.3333, 1.0, 0.4493], ["N", 0.1667, 0.1667, 0.4493], ["N", 0.3333, 0.5, 0.4493], ["N", 0.5, 0.8333, 0.4493], ["N", 0.5, 0.3333, 0.4493], ["N", 0.6667, 0.6667, 0.4493], ["N", 0.8333, 1.0, 0.4493], ["N", 0.6667, 0.1667, 0.4493], ["N", 0.8333, 0.5, 0.4493], ["N", 0.0, 0.8333, 0.4493], ["N", 1.0, 0.3333, 0.4493], ["Ga", 0.1667, 0.6667, 0.4098], ["Ga", 0.3333, 1.0, 0.4098], ["Ga", 0.1667, 0.1667, 0.4098], ["Ga", 0.3333, 0.5, 0.4098], ["Ga", 0.5, 0.8333, 0.4098], ["Ga", 0.5, 0.3333, 0.4098], ["Ga", 0.6667, 0.6667, 0.4098], ["Ga", 0.8333, 1.0, 0.4098], ["Ga", 0.6667, 0.1667, 0.4098], ["Ga", 0.8333, 0.5, 0.4098], ["Ga", 0.0, 0.8333, 0.4098], ["Ga", 1.0, 0.3333, 0.4098], ["N", 0.0, 0.5, 0.3968], ["N", 0.1667, 0.8333, 0.3968], ["N", 0.0, 0.0, 0.3968], ["N", 0.1667, 0.3333, 0.3968], ["N", 0.3333, 0.6667, 0.3968], ["N", 0.3333, 0.1667, 0.3968], ["N", 0.5, 0.5, 0.3968], ["N", 0.6667, 0.8333, 0.3968], ["N", 0.5, 0.0, 0.3968], ["N", 0.6667, 0.3333, 0.3968], ["N", 0.8333, 0.6667, 0.3968], ["N", 0.8333, 0.1667, 0.3968], ["Ga", 0.0, 0.5, 0.3572], ["Ga", 0.1667, 0.8333, 0.3572], ["Ga", 0.0, 0.0, 0.3572], ["Ga", 0.1667, 0.3333, 0.3572], ["Ga", 0.3333, 0.6667, 0.3572], ["Ga", 0.3333, 0.1667, 0.3572], ["Ga", 0.5, 0.5, 0.3572], ["Ga", 0.6667, 0.8333, 0.3572], ["Ga", 0.5, 0.0, 0.3572], ["Ga", 0.6667, 0.3333, 0.3572], ["Ga", 0.8333, 0.6667, 0.3572], ["Ga", 0.8333, 0.1667, 0.3572], ["N", 0.1667, 0.6667, 0.3443], ["N", 0.3333, 1.0, 0.3443], ["N", 0.1667, 0.1667, 0.3443], ["N", 0.3333, 0.5, 0.3443], ["N", 0.5, 0.8333, 0.3443], ["N", 0.5, 0.3333, 0.3443], ["N", 0.6667, 0.6667, 0.3443], ["N", 0.8333, 1.0, 0.3443], ["N", 0.6667, 0.1667, 0.3443], ["N", 0.8333, 0.5, 0.3443], ["N", 0.0, 0.8333, 0.3443], ["N", 1.0, 0.3333, 0.3443], ["H", 0.3333, 1.0, 0.3237], ["H", 0.1667, 0.1667, 0.3237], ["H", 0.3333, 0.5, 0.3237], ["H", 0.5, 0.8333, 0.3237], ["H", 0.6667, 0.6667, 0.3237], ["H", 0.6667, 0.1667, 0.3237], ["H", 0.8333, 0.5, 0.3237], ["H", 0.0, 0.8333, 0.3237], ["H", 1.0, 0.3333, 0.3237], ["Ga", 0.0016, 0.4986, 0.9985], ["Ga", 0.17, 0.8367, 0.9987], ["Ga", 0.0015, 0.9971, 0.0003], ["Ga", 0.1653, 0.3344, 0.0015], ["Ga", 0.3333, 0.6696, 0.0004], ["Ga", 0.3342, 0.1682, 0.0034], ["Ga", 0.5006, 0.5009, 0.9986], ["Ga", 0.6656, 0.8314, 0.0006], ["Ga", 0.501, 0.9999, 0.9997], ["Ga", 0.6696, 0.3337, 0.9999], ["Ga", 0.8341, 0.6661, 0.9986], ["Ga", 0.8375, 0.1672, 0.9996], ["N", 0.1657, 0.6673, 0.0125], ["N", 0.337, 0.0013, 0.0135], ["N", 0.1655, 0.1666, 0.0139], ["N", 0.3357, 0.5021, 0.0127], ["N", 0.501, 0.8353, 0.0132], ["N", 0.5046, 0.3373, 0.0128], ["N", 0.6664, 0.6651, 0.0125], ["N", 0.8341, 0.9989, 0.0128], ["N", 0.6685, 0.1664, 0.0122], ["N", 0.835, 0.4994, 0.0124], ["N", 0.0011, 0.8312, 0.0126], ["N", 0.999, 0.3335, 0.0134], ["Ga", 0.1659, 0.6666, 0.0519], ["Ga", 0.3336, 0.9991, 0.0527], ["Ga", 0.1657, 0.1665, 0.053], ["Ga", 0.3343, 0.5006, 0.0522], ["Ga", 0.5001, 0.8338, 0.0525], ["Ga", 0.5016, 0.3351, 0.0525], ["Ga", 0.6668, 0.6661, 0.052], ["Ga", 0.8336, 0.0001, 0.0523], ["Ga", 0.6669, 0.1666, 0.052], ["Ga", 0.8341, 0.5004, 0.0519], ["Ga", 0.0001, 0.8326, 0.052], ["Ga", 0.9995, 0.3338, 0.0525], ["N", 0.0, 0.5, 0.0655], ["N", 0.1667, 0.8333, 0.0655], ["N", 0.0, 0.0, 0.0655], ["N", 0.1667, 0.3333, 0.0655], ["N", 0.3333, 0.6667, 0.0655], ["N", 0.3333, 0.1667, 0.0655], ["N", 0.5, 0.5, 0.0655], ["N", 0.6667, 0.8333, 0.0655], ["N", 0.5, 0.0, 0.0655], ["N", 0.6667, 0.3333, 0.0655], ["N", 0.8333, 0.6667, 0.0655], ["N", 0.8333, 0.1667, 0.0655], ["Ga", 0.0, 0.5, 0.105], ["Ga", 0.1667, 0.8333, 0.105], ["Ga", 0.0, 0.0, 0.105], ["Ga", 0.1667, 0.3333, 0.105], ["Ga", 0.3333, 0.6667, 0.105], ["Ga", 0.3333, 0.1667, 0.105], ["Ga", 0.5, 0.5, 0.105], ["Ga", 0.6667, 0.8333, 0.105], ["Ga", 0.5, 0.0, 0.105], ["Ga", 0.6667, 0.3333, 0.105], ["Ga", 0.8333, 0.6667, 0.105], ["Ga", 0.8333, 0.1667, 0.105], ["N", 0.1667, 0.6667, 0.118], ["N", 0.3333, 1.0, 0.118], ["N", 0.1667, 0.1667, 0.118], ["N", 0.3333, 0.5, 0.118], ["N", 0.5, 0.8333, 0.118], ["N", 0.5, 0.3333, 0.118], ["N", 0.6667, 0.6667, 0.118], ["N", 0.8333, 1.0, 0.118], ["N", 0.6667, 0.1667, 0.118], ["N", 0.8333, 0.5, 0.118], ["N", 0.0, 0.8333, 0.118], ["N", 1.0, 0.3333, 0.118], ["Ga", 0.1667, 0.6667, 0.1575], ["Ga", 0.3333, 1.0, 0.1575], ["Ga", 0.1667, 0.1667, 0.1575], ["Ga", 0.3333, 0.5, 0.1575], ["Ga", 0.5, 0.8333, 0.1575], ["Ga", 0.5, 0.3333, 0.1575], ["Ga", 0.6667, 0.6667, 0.1575], ["Ga", 0.8333, 1.0, 0.1575], ["Ga", 0.6667, 0.1667, 0.1575], ["Ga", 0.8333, 0.5, 0.1575], ["Ga", 0.0, 0.8333, 0.1575], ["Ga", 1.0, 0.3333, 0.1575], ["N", 0.0, 0.5, 0.1705], ["N", 0.1667, 0.8333, 0.1705], ["N", 0.0, 0.0, 0.1705], ["N", 0.1667, 0.3333, 0.1705], ["N", 0.3333, 0.6667, 0.1705], ["N", 0.3333, 0.1667, 0.1705], ["N", 0.5, 0.5, 0.1705], ["N", 0.6667, 0.8333, 0.1705], ["N", 0.5, 0.0, 0.1705], ["N", 0.6667, 0.3333, 0.1705], ["N", 0.8333, 0.6667, 0.1705], ["N", 0.8333, 0.1667, 0.1705], ["Ga", 0.0, 0.5, 0.21], ["Ga", 0.1667, 0.8333, 0.21], ["Ga", 0.0, 0.0, 0.21], ["Ga", 0.1667, 0.3333, 0.21], ["Ga", 0.3333, 0.6667, 0.21], ["Ga", 0.3333, 0.1667, 0.21], ["Ga", 0.5, 0.5, 0.21], ["Ga", 0.6667, 0.8333, 0.21], ["Ga", 0.5, 0.0, 0.21], ["Ga", 0.6667, 0.3333, 0.21], ["Ga", 0.8333, 0.6667, 0.21], ["Ga", 0.8333, 0.1667, 0.21], ["N", 0.1667, 0.6667, 0.223], ["N", 0.3333, 1.0, 0.223], ["N", 0.1667, 0.1667, 0.223], ["N", 0.3333, 0.5, 0.223], ["N", 0.5, 0.8333, 0.223], ["N", 0.5, 0.3333, 0.223], ["N", 0.6667, 0.6667, 0.223], ["N", 0.8333, 1.0, 0.223], ["N", 0.6667, 0.1667, 0.223], ["N", 0.8333, 0.5, 0.223], ["N", 0.0, 0.8333, 0.223], ["N", 1.0, 0.3333, 0.223], ["H", 0.3333, 1.0, 0.2436], ["H", 0.1667, 0.1667, 0.2436], ["H", 0.3333, 0.5, 0.2436], ["H", 0.5, 0.8333, 0.2436], ["H", 0.6667, 0.6667, 0.2436], ["H", 0.6667, 0.1667, 0.2436], ["H", 0.8333, 0.5, 0.2436], ["H", 0.0, 0.8333, 0.2436], ["H", 1.0, 0.3333, 0.2436], ["O", 0.2787, 0.1296, 0.8652], ["O", 0.9539, 0.9668, 0.824], ["Zn", 0.8816, 0.5209, 0.6657], ["Zn", 0.9972, 0.3242, 0.8378], ["Zn", 0.3298, 0.6764, 0.809], ["O", 0.8575, 0.333, 0.6594], ["O", 0.0385, 0.9788, 0.7638], ["Sr", 0.404, 0.1089, 0.7056], ["O", 0.265, 0.0733, 0.8118], ["Zn", 0.7576, 0.3107, 0.7054], ["Zn", 0.5002, 0.8295, 0.9458], ["O", 0.7528, 0.7036, 0.8079], ["Zn", 0.2333, 0.1151, 0.774], ["O", 0.8317, 0.689, 0.6056], ["Zn", 0.3179, 0.5011, 0.9489], ["O", 0.4871, 0.4881, 0.9599], ["O", 0.0382, 0.7476, 0.803], ["O", 0.1444, 0.1819, 0.9132], ["O", 0.3472, 0.622, 0.8554], ["Zn", 0.3282, 0.2508, 0.8977], ["O", 0.5046, 0.9172, 0.6481], ["Sr", 0.99, 0.1537, 0.7885], ["Zn", 0.0701, 0.9684, 0.7259], ["Zn", 0.6455, 0.0228, 0.62], ["O", 0.4381, 0.9713, 0.8724], ["O", 0.6609, 0.904, 0.8557], ["Zn", 0.394, 0.5639, 0.6955], ["O", 0.996, 0.42, 0.8694], ["Zn", 0.198, 0.2803, 0.7214], ["O", 0.8924, 0.5341, 0.9092], ["O", 0.9806, 0.9841, 0.605], ["O", 0.1622, 0.3358, 0.9644], ["O", 0.2325, 0.5153, 0.9152], ["Zn", 0.6029, 0.4574, 0.8661], ["O", 0.442, 0.6283, 0.7846], ["Zn", 0.2155, 0.8741, 0.8207], ["O", 0.0997, 0.6019, 0.751], ["Zn", 0.8391, 0.3374, 0.6212], ["Zn", 0.6694, 0.4983, 0.6209], ["O", 0.8361, 0.1591, 0.9619], ["O", 0.5068, 0.4961, 0.6048], ["Zn", 0.0068, 0.1646, 0.6205], ["O", 0.1011, 0.861, 0.9038], ["Sr", 0.6785, 0.6735, 0.9296], ["Zn", 0.0498, 0.5862, 0.7888], ["O", 0.5533, 0.4512, 0.7703], ["O", 0.4352, 0.5768, 0.6558], ["Zn", 0.932, 0.2313, 0.6789], ["O", 0.6141, 0.6787, 0.7063], ["O", 0.1405, 0.5317, 0.8156], ["Zn", 0.7674, 0.8007, 0.7331], ["O", 0.7155, 0.5244, 0.6588], ["O", 0.4968, 0.0391, 0.6017], ["Zn", 0.1259, 0.5407, 0.6867], ["O", 0.6662, 0.3247, 0.961], ["O", 0.8426, 0.2051, 0.8167], ["Zn", 0.3055, 0.4411, 0.8416], ["Zn", 0.016, 0.4141, 0.7354], ["Zn", 0.4974, 0.3244, 0.9474], ["O", 0.1964, 0.8586, 0.9624], ["Zn", 0.1543, 0.0779, 0.6658], ["O", 0.6611, 0.8307, 0.9631], ["O", 0.3334, 0.1758, 0.9662], ["O", 0.7146, 0.8318, 0.6551], ["Zn", 0.5588, 0.56, 0.804], ["Zn", 0.8851, 0.938, 0.6746], ["Zn", 0.7586, 0.5566, 0.7735], ["O", 0.2085, 0.2766, 0.7626], ["Zn", 0.9686, 0.6989, 0.8837], ["O", 0.0894, 0.6429, 0.6584], ["O", 0.7168, 0.139, 0.9075], ["Sr", 0.0049, 0.3162, 0.9235], ["O", 0.6109, 0.3299, 0.7218], ["Zn", 0.1424, 0.8238, 0.6751], ["Zn", 0.8125, 0.08, 0.7342], ["Zn", 0.1539, 0.6441, 0.6215], ["O", 0.9977, 0.4947, 0.6039], ["Zn", 0.0316, 0.98, 0.9134], ["Zn", 0.7099, 0.9658, 0.8949], ["Zn", 0.9747, 0.6567, 0.7283], ["Zn", 0.1461, 0.5946, 0.855], ["O", 0.0052, 0.0041, 0.963], ["O", 0.6297, 0.2906, 0.8637], ["Sr", 0.6058, 0.0815, 0.8326], ["O", 0.0108, 0.1343, 0.6587], ["O", 0.7292, 0.9155, 0.7581], ["Zn", 0.6765, 0.1612, 0.9458], ["Zn", 0.3416, 0.0234, 0.9471], ["Zn", 0.6429, 0.64, 0.6681], ["Zn", 0.3965, 0.2277, 0.8332], ["Zn", 0.8338, 0.9898, 0.9502], ["Zn", 0.949, 0.8525, 0.7922], ["O", 0.59, 0.1739, 0.7871], ["Zn", 0.3925, 0.5717, 0.8947], ["O", 0.8947, 0.9685, 0.7127], ["O", 0.2912, 0.0126, 0.6607], ["O", 0.8319, 0.1607, 0.6059], ["Zn", 0.4359, 0.9916, 0.7736], ["O", 0.4743, 0.4274, 0.8334], ["Zn", 0.2613, 0.7521, 0.7313], ["O", 0.8903, 0.2538, 0.7555], ["O", 0.1404, 0.7651, 0.856], ["Zn", 0.0201, 0.8338, 0.622], ["O", 0.8192, 0.6493, 0.962], ["O", 0.322, 0.6463, 0.6069], ["O", 0.3401, 0.6761, 0.9632], ["O", 0.3834, 0.8703, 0.8064], ["O", 0.3925, 0.439, 0.7219], ["Zn", 0.8197, 0.4085, 0.8779], ["Zn", 0.2538, 0.9439, 0.8777], ["O", 0.4784, 0.4548, 0.8941], ["O", 0.6846, 0.3481, 0.6049], ["Sr", 0.151, 0.6789, 0.9324], ["O", 0.4349, 0.1729, 0.9184], ["Zn", 0.4655, 0.8138, 0.8707], ["Zn", 0.3388, 0.4699, 0.623], ["O", 0.505, 0.0008, 0.9608], ["Zn", 0.5544, 0.1471, 0.8929], ["Zn", 0.3739, 0.4548, 0.7616], ["O", 0.1374, 0.8308, 0.7149], ["Zn", 0.1237, 0.0903, 0.8412], ["O", 0.3652, 0.0951, 0.7528], ["O", 0.804, 0.5961, 0.8606], ["Zn", 0.539, 0.2712, 0.7608], ["O", 0.9304, 0.4959, 0.7054], ["Zn", 0.7919, 0.2829, 0.7866], ["O", 0.8374, 0.9233, 0.9129], ["Zn", 0.1702, 0.1755, 0.9522], ["Zn", 0.3672, 0.9659, 0.6307], ["O", 0.8414, 0.4779, 0.7949], ["Zn", 0.7877, 0.8335, 0.6194], ["O", 0.1761, 0.3203, 0.6059], ["O", 0.9959, 0.489, 0.9614], ["O", 0.75, 0.1329, 0.7019], ["O", 0.1441, 0.2743, 0.8334], ["Zn", 0.8379, 0.4999, 0.9474], ["Zn", 0.5372, 0.8008, 0.7641], ["Sr", 0.5711, 0.8821, 0.6921], ["O", 0.1786, 0.8312, 0.6062], ["O", 0.6371, 0.846, 0.6029], ["O", 0.0907, 0.3614, 0.7039], ["O", 0.8068, 0.6513, 0.7401], ["Zn", 0.486, 0.7463, 0.6325], ["O", 0.4483, 0.8803, 0.743], ["O", 0.004, 0.8681, 0.6595], ["Zn", 0.5997, 0.5012, 0.7223], ["Zn", 0.8733, 0.6212, 0.8252], ["Zn", 0.7675, 0.8505, 0.8353], ["O", 0.1997, 0.1277, 0.7037], ["O", 0.5217, 0.7793, 0.9077], ["O", 0.3108, 0.6808, 0.6992]]}, "definitions": "The barrier for holes is the channel's valence edge less the insulator's, and that for electrons is the insulator's conduction edge less the channel's. By our own rule, the glass's valence edge passes over one filled level for every 20 anions, which in oxides usually puts it 0.2 to 0.7 eV under the highest, and with nitrogen can put it further. Its conduction edge passes over up to as many empty levels that are spread over fewer than ten atoms.", "run_times": ["r²SCAN and HSE06 on the channel's crystal (4 atoms): 11 s on 16 vCPUs (Intel Xeon).", "melt, quench and vibrations of the glass with PET-MAD, 6 runs (136 atoms): 1,407 to 2,092 s each on 4 vCPUs (AMD EPYC, Intel Xeon).", "r²SCAN relaxation of the glass in the DFT code, 6 runs (136 atoms): 354 to 804 s each on 16 vCPUs (Intel Xeon).", "levels of the glass in the DFT code, once with HSE06 and twice with dielectric-dependent PBE0, 6 runs (136 atoms): 603 to 1,411 s each on 16 vCPUs (Intel Xeon).", "melt and quench of the insulator on the channel with PET-MAD, 10 runs (319 atoms): 986 to 1,556 s each on 16 vCPUs (AMD EPYC, Intel Xeon).", "r²SCAN relaxation of the stack in the DFT code, 10 runs (409 atoms): 447 to 1,388 s each on 16 vCPUs (Intel Xeon)."]}